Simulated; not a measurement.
{"formula": "CsSeCN", "space_group": "Pnma", "property": "point defect", "of": {"defect": "O on N's site"}, "method": {"name": "r²SCAN+rVV10 supercell at one k-point, searched from several starting structures in PBEsol, corrected for its size, and set against HSE06's band edges", "program": "VASP 6.6.1, with our DFT code for the band edges and the permittivity, and pydefect 0.10.1 for the correction"}, "notes": ["Charges from +3 to −3 were calculated, in a supercell of 48 atoms whose images lie 10.3 Å apart. There, at one mean-value k-point, away from Γ, VASP relaxed 21 defect structures with PBEsol, and then, with r²SCAN+rVV10, the best at each charge that the defect held. A relaxation stops, often at its first step in the second functional, once it is predicted to gain under 4 meV more in the first or 8 meV in the second, and that gain is counted. One that runs out of steps may have up to 50 meV left. The size correction (after Kumagai and Oba) uses a static permittivity of 4.5 to 5.8 by axis.", "Only the nearest neighbours are listed, so longer bonds may be left out.", "The remaining notes are on the crystal's structure and ground state.", "The gap in r²SCAN+rVV10 is typically 20 to 30% too narrow, by our tests."], "caution": "Some of these results are doubtful; see the notes after them.", "structure": {"cell": {"a": 8.086, "b": 6.3, "c": 8.483}, "sites": [["Cs", "4c", 0.1803, 0.25, 0.1147], ["C", "4c", 0.1828, 0.25, 0.5564], ["N", "4c", 0.2968, 0.25, 0.4703], ["Se", "4c", 0.0156, 0.25, 0.6939]], "relaxed_in": "r²SCAN+rVV10", "starting_structure": "a calculated one from the Open Quantum Materials Database"}, "values": {"stable_charges": null, "transition_levels": null, "formation_energy_with_fermi_level_at_valence_band_top_eV": null, "formation_energy_with_fermi_level_in_mid_gap_eV": null}, "ground_state": {"method": "r²SCAN+rVV10", "program": "our DFT code", "energy_above_hull_meV_per_atom": 125, "magnetic_order": "none"}, "notes_on_the_results": {"notes": ["The band edges are HSE06's, by our DFT code, 4.9 eV apart. Aligned by the mean electrostatic potential, HSE06's valence-band top lies 0.34 eV below r²SCAN+rVV10's, and its conduction-band bottom 0.37 eV above r²SCAN+rVV10's, whose gap is 4.22 eV with the supercell's settings. Unless it is said below, a deep level stays put while those edges move, so its depth changes by that edge's shift.", "The defect's levels aren't settled, since at a charge of +3 and −3 the whole cell rearranged. Started from the same rearrangement, the perfect supercell gains nothing that matters in PBEsol, so the rearrangement is the defect's own, and reaches too far for this cell.", "The study goes on without counting those runs of the defect, so none of the numbers below is settled. That leaves no calculated state at a charge of +3 and −3, though one there may be stable. It may lie far lower, so any formation energy below may be far too high, and any charge beyond those that were calculated is a guess. As the Fermi level rises through the gap, the defect's charge goes from +1 to 0, then −1. (+1/0) lies 1.88 eV above the valence-band top and 3.05 eV below the conduction-band bottom. (0/−1) lies 2.88 eV above the valence-band top and 2.05 eV below the conduction-band bottom.", "At a charge of +1, it has 1 C at 1.17 Å, where N had 1 C at 1.18 Å. At a charge of 0, with one unpaired electron and 96% of the atoms' spin on one C, one Se and one O, it has 1 C at 1.22 Å, where N had 1 C at 1.18 Å. At a charge of −1, it has 1 C at 1.22 Å, where N had 1 C at 1.18 Å, and one C atom has moved 0.9 Å off its site.", "Formation energy, not settled: 1.68 eV with the Fermi level in mid-gap (−0.20 eV at the valence-band top and −0.37 eV at the conduction-band bottom), with chemical potentials, counted from the elements at 0 K, of −2.58 eV for O and 0.00 eV for N, in equilibrium with elemental C, solid Cs₂Se₂ (structure by analogy), solid Cs₂Se₃ from the Materials Project and solid CsCON from our own calculations. By these energies the crystal can't form from N₂ at 1000 K and 1 bar (−1.03 eV for N), so, of the growths that its competing phases allow, the one that needs the least of that gas is taken, whether or not it is the best. Where the energy is below zero, the defect would form until it had moved the Fermi level. These energies put the crystal 113 meV per atom above its competing phases of other formulas, so it is taken as level with them, which narrows the chemical potentials' range or fixes them.", "At a charge of −1 the defect can capture a hole from the valence-band top, which frees 2.88 eV. Its luminescence isn't settled, since its levels aren't, so these numbers are only for information. The atoms then move, by 7.7 amu^½ Å in mass-weighted distance, and give 1.21 eV to phonons, so the emission peaks at 1.67 eV. Of that relaxation, 0.24 eV is the correction for the cell's size, mostly for the ions' polarisation beyond it. The motion and its forces are only those within the cell. By the forces that set off that motion, the phonons' mean energy is 62 meV, and so the Huang–Rhys factor is 19. That makes the band 0.65 eV wide at half its height in the cold, and 0.71 eV at 300 K. The two states' parabolas cross 0.58 eV up, which is the classical barrier to capture without light. Any error in HSE06's gap passes into these energies.", "At a charge of +3 and −3 at least one starting structure didn't settle, or rearranged the whole cell, and is left out.", "These further numbers aren't settled. States at a charge of +3 and −3 aren't counted, since the whole cell rearranged. If they are counted, then by r²SCAN+rVV10's own states, at +3, +1, 0, −1, −2 and −3, (−1/−3) lies 1.40 eV below the conduction-band bottom, and the uncounted state at a charge of +3 misses being stable by 9.16 eV."], "on_the_method": {"known_error": "Twenty donors' levels were 0.15 eV from measured ones on average, but the seven deeper than 0.1 eV were 0.4 off and the worst 1.4; formation energies were 0.5 eV off for Schottky and Frenkel pairs, nearly all in halides, and a like calculation of neutral oxygen vacancies was 0.8 eV off."}}, "run_times": {"this_property": ["Our DFT code, r²SCAN single point, 2 runs (16 atoms): 10 s (24 k-points) and 20 s (96 k-points) on 4 vCPUs (AMD EPYC).", "Our DFT code, r²SCAN single point with band energies (16 atoms, 24 k-points, bands at 58 k-points): 13 s on 16 vCPUs (AMD EPYC).", "Our DFT code, r²SCAN single point with band energies, 3 runs (16 atoms, 24 k-points): from 13 s (bands at 17 k-points) to 22 s (bands at 28 k-points) on 4 vCPUs (AMD EPYC), summing to 49 s.", "Our DFT code, HSE06 single point with band energies (16 atoms, 3×3×3 k-mesh, bands at 2 k-points): 1.8 min on 16 vCPUs (AMD EPYC).", "Our DFT code, r²SCAN single point with band energies (16 atoms, 54 k-points, bands at 4 k-points): 22 s on 4 vCPUs (AMD EPYC).", "Our DFT code, r²SCAN DFPT Γ-point phonons, permittivity and Born charges with their ground state (16 atoms, 24 k-points, further k-points of its own for the field's response): 46 s on 16 vCPUs (AMD EPYC).", "pydefect, finite-size charge corrections, 25 runs: 2 to 4 s each on 4 vCPUs, summing to 61 s.", "Its runs, timed or not, include those on the perfect crystal, and any on an element, but not those behind its hull of competing phases."]}}